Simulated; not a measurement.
{"formula": "CuCrTaO6", "space_group": "P4_2nm", "property": "magnetic ordering temperature, exchange couplings and magnons", "method": {"name": "r²SCAN linear response, with a classical Monte Carlo", "program": "The DFT code and UppASD 6.0.2"}, "notes": ["The spins are turned slightly, with all the electrons free to relax, and the energy is mapped on E = −Σ J e·e over pairs of unit vectors, so a positive J favours parallel spins.", "The response leaves out the U with which the crystal was relaxed.", "The Curie–Weiss temperature is much rougher than an ordering temperature, and can have the wrong sign where couplings compete.", "A coupling's neighbours are the number of such pairs that an atom of its first site has, on average.", "With the same couplings, quantum spins S would have mean-field and Curie–Weiss temperatures (S + 1)/S times as large as these classical ones.", "An element's sites are numbered as they come in the structure.", "The values leave out spin–orbit coupling.", "The remaining notes are on the crystal's structure and ground state.", "In our tests on ten oxides and oxychlorides of divalent Cu, the gap in r²SCAN with a U missed measured ones by 0.4 eV on average, and was from 1.0 too narrow to 0.4 too wide.", "r²SCAN+U can choose the wrong magnetic order, or give one to a crystal that really has none."], "values": {"curie_temperature_K": 377, "mean_field_temperature_K": 557, "curie_weiss_temperature_K": -571, "model_keeps_the_order": true, "magnon_bandwidth_meV": 199, "mean_spins_with_what_they_induce_μB": {"Cu": 1.64, "Cr": 1.64}, "chief_couplings": [{"pair": "Cu–Cr", "distance_Å": 3.0, "neighbours": 1, "spins": "opposed", "J_meV": -27.4}, {"pair": "Cu–Cr", "distance_Å": 3.54, "neighbours": 2, "spins": "opposed", "J_meV": -37.2}, {"pair": "Cu–Cr", "distance_Å": 3.54, "neighbours": 2, "spins": "opposed", "J_meV": -19.5}, {"pair": "Cr–Cr", "distance_Å": 4.55, "neighbours": 4, "spins": "parallel", "J_meV": 1.8}, {"pair": "Cr–Cr", "distance_Å": 5.52, "neighbours": 4, "spins": "parallel", "J_meV": 1.4}, {"pair": "Cr–Cr", "distance_Å": 5.52, "neighbours": 4, "spins": "parallel", "J_meV": -0.5}, {"pair": "Cu–Cu", "distance_Å": 5.52, "neighbours": 4, "spins": "parallel", "J_meV": -1.3}, {"pair": "Cu–Cu", "distance_Å": 5.52, "neighbours": 4, "spins": "parallel", "J_meV": 0.3}, {"pair": "Cu–Cu", "distance_Å": 6.43, "neighbours": 2, "spins": "parallel", "J_meV": -3.2}, {"pair": "Cu–Cu", "distance_Å": 6.43, "neighbours": 2, "spins": "parallel", "J_meV": -1.4}]}, "structure": {"cell": {"a": 4.55, "c": 8.963}, "sites": [["Cu", "2a", 0, 0, 0], ["Cr", "2a", 0, 0, 0.3343], ["Ta", "2a", 0, 0, 0.6633], ["O", "4c", 0.1958, 0.1958, 0.4974], ["O", "4c", 0.1946, 0.1946, 0.1747], ["O", "4c", 0.2098, 0.2098, 0.8293]], "relaxed_in": "r²SCAN+U (U = 3 eV on Cu and 1 eV on Cr)", "starting_structure": "a calculated one from the Alexandria database"}, "ground_state": {"method": "r²SCAN+U", "program": "dft", "energy_above_hull_meV_per_atom": 116, "magnetic_order": "ferrimagnetic"}, "notes_on_the_results": {"notes": ["In this calculation it is an insulator, with a gap of 0.14 eV. That is judged on a k-mesh, between whose points so narrow a gap may close. The moments on O2 (0.13 μB) and O3 (0.19 μB) count as induced, and not as spins. Induced moments are by Hirshfeld's partitioning.", "All of one atom's couplings add up to: Cu +129, Cr +158 meV. In such a sum each counts as positive where it favours this order. The model fades them out between 7 and 14 Å, and each sum is of the faded ones, though the chief couplings are given whole. In the model, parallel spins lie 145 meV per spin above this order, with the structure held.", "In the model this order is stable against every small turn, so no spiral, canting or other order lies lower.", "The magnons are from linear spin-wave theory without anisotropy, and long waves travel at 53 km/s. The highest magnons lie above this calculation's gap of about 0.14 eV, though the theory assumes that they lie far below the electrons' own excitations. So their bandwidth may be far too high.", "The response is on a k-mesh of 144 points, with a smearing of 0.05 eV. The DFT code warned that this smearing is too wide for a gap on that mesh, so the couplings may be far from those at 0 K.", "For Cr, Mn, Fe and Ni, r²SCAN's couplings are usually too strong (judging by Alaei et al., arXiv:2504.15764). Classical spins order too low, which partly hides that in the temperature.", "On Cu, r²SCAN's magnons are probably too high, as Sr₂CuO₂Cl₂'s are by nearly half."]}, "run_times": {"this_property": ["r²SCAN single point (18 atoms, 72 k-points, spin-polarised, light settings): 38 s on 4 vCPUs (AMD EPYC).", "r²SCAN single point with exchange couplings (18 atoms, 144 k-points, spin-polarised): 1.8 min on 16 vCPUs (Intel Xeon).", "UppASD, classical Heisenberg Monte Carlo temperature scan with the model's ground state and spin waves (4 spins and 506 couplings per cell, supercells of some thousands of spins): 2.4 min on 2 vCPUs (AMD EPYC).", "Together these used 36 vCPU-minutes."]}}